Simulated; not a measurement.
{"step": "CH2CCHCCH* → CHCCHCCH* + H*", "face": "RuAl(100)", "about": "Part of a network of reactions for the thermal atomic layer deposition of RuAl on itself. The slab was cut from the crystal at rev-vdW-DF2's lattice (a = 2.993 Å), and is 8.8 Å thick, with its lowest 57% of atoms held and Al outermost. In rev-vdW-DF2 it had the lowest surface energy of 8 endings of 5 low-index faces that aren't polar, each in its smallest cell, at chemical potentials midway between those of the film's equilibria with its two neighbouring solids. In rev-vdW-DF2's tests of this slab with Cl, CO and an adatom, a finer k-mesh than the energies' moved an energy of adsorption by up to 0.02 eV (0.9%), a wider cell (where the site was the same) by 0.02 eV (0.9%), and more held layers by 0.02 eV (1.2%), where the percentages are of those energies' mean size.", "method": "Plane-wave PAW DFT in our DFT code. rev-vdW-DF2 made the structures and vibrations, from starts that learned potentials proposed, and r²SCAN+rVV10, optB88-vdW and RPBE are single points on those structures. optB88-vdW is close kin to rev-vdW-DF2, so their agreement shows little, and RPBE has no dispersion, so it binds large fragments too weakly. A star marks what is adsorbed. Each fragment is alone in its cell on a clean face, where a film that grows is crowded and rough. Energies are electronic, with no zero-point energy unless they say so. The slab is Al48Ru36, with its lowest 48 atoms held, in a cell of 1.07 nm² by 25 Å, with a dipole correction. Its k-mesh is 2×2 shifted for structures and 3×3 for energies, which are extrapolated from a Gaussian smearing of 0.2 eV. Each energy had a search for lower electronic states. rev-vdW-DF2's also tested for a magnet, and the other methods have spin only where it found one. Wavenumbers are with the slab held still, so by the reduced mass the stretch of a bond to one of its atoms is too low, by up to about half where that atom is much the lighter. Reactants and products are each at their lowest found, and apart, from runs that aren't among those timed here. Free molecules and solids were relaxed in rev-vdW-DF2 too, in cells and meshes of their own, and each method has one cutoff for them and the slab. Atoms count as bonded within 1.22 times the sum of their covalent radii plus 0.1 Å, and hollows of different stacking aren't told apart.", "search": "The learned potential PET-MAD began 18 scans and 40 guesses with the bonds half made, and refined the lowest, which it also tried at 24 other places. Another learned potential climbed from 32 copies of the lowest tops. DFT tried 2 of the lowest paths, and a lower one may exist. Moves between sites and conformers are taken to be faster than the step. One calculator jumped between all these structures, which is the likely cause of any warning on its trajectory's energy.", "known_errors": ["Against 15 barriers of small molecules on Ru, Rh, Ir and NiAl, derived from measurements (three are those of functionals that match molecular beams, one of them RPBE), the mean absolute error was 0.41 eV (46% of the mean size) in rev-vdW-DF2, 0.50 (55%) in r²SCAN+rVV10, 0.35 (39%) in optB88-vdW and 0.16 (18%) in RPBE. On average rev-vdW-DF2 put the 7 from the gas 0.56 eV (77%) too low, the 5 splittings on the surface 0.29 eV (31%) too low and the 3 recombinations 0.28 eV (22%) too high. In rev-vdW-DF2, 29 differences between them of over 0.2 eV (0.87 on average) were 58% off, and 86% had the right sign. So rev-vdW-DF2 missed our pass mark (0.2 eV and 25%, with differences under 50% off and 85% right in sign). RPBE met it. Trends between faces are barely tested. No measured case had a halogen, a precursor or a large ligand, or was on Mo or a silicide.", "A random 162 steps were searched again on PET-MAD alone, about three times as hard and from another seed. In rev-vdW-DF2 its top was over 0.1 eV lower (about 14% of a typical barrier) in 24, and that much higher in 11. Only 10 of the lower ones were converged saddles that lead to the products, and those were at most 0.5 eV lower.", "As a test of the program alone, VASP made r²SCAN+rVV10 single points on the same structures for 1099 steps of smaller fragments without spin. Its barriers differed from our DFT code's by a mean 0.004 eV (0.6% of their mean size), and by at most 0.03."], "outcome": "The top is a saddle that was converged on DFT's forces, with a negative curvature along its mode. DFT relaxations from its two sides gave the structures before and after it. Those could stop at 0.05 eV/Å, so either may be a shelf and no true minimum.", "top_above_the_reactants_eV": {"rev-vdW-DF2": 1.04, "r²SCAN+rVV10": 1.21, "optB88-vdW": 0.98, "RPBE": 1.06, "range": "0.23 eV, 21% of their mean size (0.23 eV without RPBE)"}, "top_above_the_free_molecule_eV": {"rev-vdW-DF2": -2.03, "r²SCAN+rVV10": -2.05, "optB88-vdW": -1.92, "RPBE": -0.72, "range": "1.33 eV, 79% of their mean size (0.13 eV without RPBE)", "signs": "agree"}, "reaction_energy_eV": {"rev-vdW-DF2": 0.13, "r²SCAN+rVV10": 0.3, "optB88-vdW": 0.04, "RPBE": 0.07, "range": "0.26 eV, 193% of their mean size (0.26 eV without RPBE)", "signs": "agree"}, "rates": {"about": "By transition-state theory, at kT/h over the highest in free energy of the top and the two sides, with no tunnelling, diffusion or count of equivalent paths. Where two fragments meet, a constant is per site, and is to be multiplied by both coverages. The adsorbate's atoms vibrate harmonically on a rigid slab, with imaginary modes and those under 50 cm⁻¹ raised to that, which understates the entropy of what is loosely bound.", "°C": [200, 300, 400], "forward": {"rev-vdW-DF2_zero_point_change_to_the_top_eV": -0.15, "rev-vdW-DF2_prefactor_over_the_top_at_300_°C_per_s": "7.0e+12", "log10_rate_constant_per_s": {"rev-vdW-DF2": [3.3, 5.0, 6.2], "r²SCAN+rVV10": [1.5, 3.5, 4.9], "optB88-vdW": [3.9, 5.5, 6.7], "RPBE": [3.1, 4.8, 6.1], "range": [2.4, 2.0, 1.8], "range_without_RPBE": [2.4, 2.0, 1.8]}}, "backward": {"rev-vdW-DF2_zero_point_change_to_the_top_eV": -0.03, "rev-vdW-DF2_prefactor_over_the_top_at_300_°C_per_s": "8.7e+12", "log10_rate_constant_per_s": {"rev-vdW-DF2": [3.5, 5.2, 6.4], "r²SCAN+rVV10": [3.5, 5.2, 6.4], "optB88-vdW": [3.2, 4.9, 6.2], "RPBE": [2.7, 4.5, 5.8], "range": [0.8, 0.7, 0.6], "range_without_RPBE": [0.3, 0.3, 0.2]}}, "from_the_gas": {"about": "Of an ideal gas that is trapped at every collision, and then either leaves or takes this step, on 15 sites a nm².", "collisions_per_site_and_s_at_10_Pa": [10000.0, 9200.0, 8500.0], "log10_chance_per_collision": {"rev-vdW-DF2": [0.0, 0.0, 0.0], "r²SCAN+rVV10": [0.0, 0.0, 0.0], "optB88-vdW": [0.0, 0.0, 0.0], "RPBE": [0.0, -0.3, -1.0], "range": [0.0, 0.3, 1.0], "range_without_RPBE": [0.0, 0.0, 0.0]}}}, "in_rev-vdW-DF2": {"apart": {"CH2CCHCCH*": "C to 2 Al (×2); C to 4 Al and 1 Ru; C to 3 Al and 1 Ru; C to 1 Al", "CHCCHCCH*": "C to 2 Al (×3); C to 4 Al and 1 Ru (×2)", "H*": "H to 1 Al"}, "along_the_path": {"before": {"eV_against_the_top_on_the_structures_mesh": -1.01, "parting_C7–H9_Å": 1.1, "bonded": "C to 2 Al (×2); C to 4 Al and 1 Ru; C to 3 Al and 1 Ru; C to 1 Al"}, "top": {"eV_against_the_top_on_the_structures_mesh": 0.0, "parting_C7–H9_Å": 1.77, "bonded": "C to 2 Al (×2); C to 4 Al and 1 Ru; C to 3 Al and 1 Ru; C to 1 Al; H to 1 Al"}, "after": {"eV_against_the_top_on_the_structures_mesh": -0.35, "parting_C7–H9_Å": 2.92, "bonded": "C to 2 Al; C to 4 Al and 1 Ru; C to 1 Al (×2); C to 3 Al and 1 Ru; H to 1 Al"}}, "at_the_top": {"bonds_to_the_slab_Å": {"C1–Al(s)": [2.05, 2.05], "C3–Ru(s)": [2.19], "C3–Al(s)": [2.26, 2.35, 2.38, 2.4], "C4–Al(s)": [2.21, 2.41], "C6–Al(s)": [2.09, 2.36, 2.46], "C6–Ru(s)": [2.23], "C7–Al(s)": [2.0], "H9–Al(s)": [1.69]}, "own_bonds_Å": {"C1–H2": 1.1, "C1–C3": 1.44, "C3–C4": 1.43, "C4–H5": 1.1, "C4–C6": 1.48, "C6–C7": 1.41, "C7–H8": 1.1}, "bader_charge_e": -4.02, "bader_charges_e": {"C1": -1.08, "H2": -0.01, "C3": -0.67, "C4": -0.39, "H5": 0.04, "C6": -0.75, "C7": -0.62, "H8": 0.02, "H9": -0.55}, "work_function_eV": {"clean": 3.36, "with_it": 3.76}, "d_band_centre_of_the_bonded_atoms_when_clean_eV": -1.24, "largest_move_of_a_slab_atom_Å": 0.21, "wavenumbers_cm-1": "827i 183 221 261 310 337 397 435 502 515 546 561 650 789 837 904 975 1025 1059 1116 1172 1274 1307 1523 2938 2975 2978", "structure_Å": "C1 0.00 0.00 1.57; H2 -0.02 -0.06 2.68; C3 0.74 1.08 0.97; C4 1.48 2.07 1.69; H5 1.50 2.03 2.79; C6 1.93 3.31 1.03; C7 2.37 4.44 1.74; H8 2.34 4.43 2.84; H9 4.13 4.27 1.80; Al(s) -1.43 0.43 0.17; Al(s) 0.93 -1.15 0.15; Ru(s) 0.65 1.01 -1.22; Al(s) 0.09 3.14 0.04; Al(s) 2.79 1.33 0.07; Ru(s) 2.26 3.45 -1.17; Al(s) 1.93 5.61 0.18; Al(s) 4.39 3.96 0.17"}}, "notes": ["No barrier was sought between the gas and its adsorbed state."], "run_times": ["a search for a fragment's poses with the learned potential PET-MAD (93 atoms): 607 s on 16 vCPUs (AMD EPYC).", "a search for a step's saddles with the learned potential PET-MAD (93 atoms): 351 s on 16 vCPUs (AMD EPYC).", "rev-vdW-DF2 search for a saddle and its ends in our DFT code, with the learned potential PET-MAD choosing the steps (93 atoms): 678 s on 16 vCPUs (AMD EPYC).", "rev-vdW-DF2 relaxation of a slab in our DFT code (84 atoms): 28 s on 16 vCPUs (AMD EPYC).", "rev-vdW-DF2 single point on a slab in our DFT code, with a search for lower electronic states, 3 runs (84 to 93 atoms): 19 to 284 s each on 16 vCPUs (AMD EPYC).", "r²SCAN+rVV10 single point on a slab in our DFT code, with a search for lower electronic states, 2 runs (84 to 93 atoms): 89 to 186 s each on 16 vCPUs (AMD EPYC).", "optB88-vdW single point on a slab in our DFT code, with a search for lower electronic states, 2 runs (84 to 93 atoms): 42 to 73 s each on 16 vCPUs (AMD EPYC).", "RPBE single point on a slab in our DFT code, with a search for lower electronic states, 2 runs (84 to 93 atoms): 21 to 39 s each on 16 vCPUs (AMD EPYC).", "searches for saddles and their ends with a learned potential, and not DFT (93 atoms): 18 s on one shared H100.", "rev-vdW-DF2 force constants of an adsorbate by finite differences in our DFT code, 2 runs (93 atoms): 472 to 526 s each on 16 vCPUs (AMD EPYC, Intel Xeon)."]}